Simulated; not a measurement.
{"formula": "La4PdAl12", "space_group": "Im-3m", "property": "relaxed structure and formation energy", "method": {"name": "r²SCAN", "program": "dft", "known_error": "On alloys and other crystals with few anions or none in our tests, it missed measured formation enthalpies by 0.05 eV per atom and volumes by 1.5% on average. Its competing phases and elements may have used any of our builds. Put on one zero, their energies agreed within 0.13 meV per atom in nine of ten, but about one magnetic run in fifty ended in another state."}, "notes": ["A learned potential took the relaxation's first steps, and DFT finished it. No distortion of lower symmetry was looked for, except any that an order of spins or orbitals brings, so the crystal may be unstable against one.", "The hull is built from a list of measured and predicted phases of these elements, in the same method. Most of those were relaxed by a learned potential and then loosely by DFT, which in a few left the potential's cell as it was.", "In our tests the cohesive energies of 22 transition metals missed by 0.4 eV per atom on average, and a compound carries its elements' errors in proportion.", "The states at the Fermi level are averaged over about 0.1 eV.", "A label such as Al1 counts that element's sites, in the structure's order.", "The formation energy is relative to double hcp La, fcc Pd (ferromagnetic in r²SCAN, unlike the real metal; the moments lower that metal by about 10 meV per Pd atom) and fcc Al.", "Our list of phases has no other structure of this formula, so none was compared."], "structure": {"cell": {"a": 8.934}, "sites": [["La", "8c", 0.25, 0.25, 0.25], ["Pd", "2a", 0, 0, 0], ["Al", "12d", 0.25, 0, 0.5], ["Al", "12e", 0.2942, 0, 0]], "relaxed_in": "r²SCAN", "before_relaxation": {"source": "a guess, made by putting other elements into a known structure and scaling its cell", "space_group": "Im-3m", "cell": {"a": 8.927}, "sites": [["La", "8c", 0.25, 0.25, 0.25], ["Pd", "2a", 0, 0, 0], ["Al", "12d", 0.25, 0, 0.5], ["Al", "12e", 0.2916, 0, 0]]}}, "values": {"formation_energy_eV_per_atom": -0.489, "energy_above_hull_meV_per_atom": 79, "cohesive_energy_eV_per_atom": 4.19, "band_gap_eV": 0.0, "states_at_fermi_level_per_eV_per_atom": 0.25, "unenhanced_sommerfeld_coefficient_mJ_per_K2_per_mol_of_atoms": 0.58, "density_g_per_cm3": 4.59, "volume_Å3_per_atom": 20.97, "magnetic_order": "none", "dimensions_of_bonding": 3, "is_polar": false, "nearest_neighbours_Å": {"Pd–Al": 2.63, "Al–Al": 2.89, "La–Al": 3.16}, "neighbours": {"La": "12 Al (6 at 3.16 and 6 at 3.18 Å) [cuboctahedron]", "Pd": "6 Al at 2.63 Å [octahedron]", "Al1": "8 Al (4 at 2.89 and 4 at 3.16 Å) and 4 La at 3.16 Å [cuboctahedron]", "Al2": "1 Pd at 2.63 Å, 4 Al at 2.89 Å and 4 La at 3.18 Å"}, "shortest_distances_of_other_pairs_Å": {"La–Pd": 3.87}, "lowest_mixture_of_other_formulas": [{"formula": "La2PdAl7", "space_group": "I4_1md", "share_of_atoms": 0.588, "formation_energy_eV_per_atom": -0.611, "structure_is_by_analogy": true}, {"formula": "LaAl3", "space_group": "P6_3/mmc", "share_of_atoms": 0.235, "formation_energy_eV_per_atom": -0.481, "structure_is_from": "the Materials Project"}, {"formula": "LaAl2", "space_group": "Fd-3m", "share_of_atoms": 0.176, "formation_energy_eV_per_atom": -0.541, "structure_is_from": "the Materials Project"}], "energy_above_that_mixture_meV_per_atom": 79}, "notes_on_the_results": {"notes": ["No moments survive from a start with parallel spins."]}, "run_times": {"relaxation_and_ground_state": ["The learned potential PET-MAD, first guess at the structure, which DFT may not use (17 atoms): 8 s on 4 vCPUs (AMD EPYC).", "r²SCAN single point, 4 runs (17 atoms): from 7 s (5×5×5 k-mesh, light settings) to 14 s (7×7×7 k-mesh) on 4 vCPUs (AMD EPYC), summing to 45 s.", "r²SCAN relaxation (17 atoms, 5×5×5 k-mesh, 5 steps): 4 s on 16 vCPUs (AMD EPYC).", "r²SCAN single point with band energies (17 atoms, 5×5×5 k-mesh, bands at 47 k-points): 9 s on 16 vCPUs (AMD EPYC).", "Together these used 7.0 vCPU-minutes."]}}